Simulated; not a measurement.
{"formula": "ZrTeSe", "space_group": "C2/m", "property": "one free layer's structure and bands, and the energy to peel it off the crystal", "method": {"name": "r²SCAN+rVV10, with HSE06 for the gap that is marked so", "program": "dft", "known_error": "In our tests its exfoliation energies lay within the wide scatter of measurements for three crystals and 35% under the one measurement for a fourth, the gaps of 11 monolayers were on average a fifth narrower than tunnelling spectra give on a substrate (which itself narrows them), and the ionisation energies of three dichalcogenides were within 0.15 eV of the usual values on a substrate, so that with the narrow gaps their affinities came out 0.4 to 0.6 eV too large, while wide-gap BN's ionisation energy was 1.5 eV too small. Those tests were all without HSE06."}, "notes": ["Here k is in the reciprocal vectors of the layer's cell.", "The layer's other figures leave out spin–orbit coupling.", "The shortest contact between the crystal's layers is Te–Te.", "The layer was relaxed with about 14 Å of vacuum between its images, keeping its symmetry, and wasn't tested for distortions or unstable vibrations. Its cell is converged to about 0.3% by its stress, with any steps made between relaxations in fixed cells.", "The space group and the ground state are the bulk crystal's, as are the sizes of the errors in the later notes, though their warnings about the method hold for the layer too."], "caution": "Some of these results are doubtful; see the notes after them.", "structure": {"free_layer": {"layer_group_in_its_standard_setting": "p2_1/m11", "cell": {"a": 3.9, "b": 6.748, "gamma": 90.0}, "columns": ["element", "x", "y", "height_Å"], "atoms": [["Zr", 0.25, 0.7584, -0.016], ["Zr", 0.75, 0.2416, 0.016], ["Te", 0.25, 0.4188, -1.805], ["Te", 0.75, 0.5812, 1.805], ["Se", 0.75, 0.9136, -1.518], ["Se", 0.25, 0.0864, 1.518]], "relaxed_in": "r²SCAN+rVV10"}, "bulk_crystal": {"cell": {"a": 14.505, "b": 3.894, "c": 6.737, "beta": 115.69}, "sites": [["Zr", "4i", 0.2497, 0, 0.259], ["Te", "4i", 0.1119, 0, 0.7909], ["Se", "4i", 0.3667, 0, 0.6963]], "relaxed_in": "r²SCAN+rVV10", "starting_structure": "a calculated one from the Alexandria database"}}, "values": {"exfoliation_energy_meV_per_Å2": 19.4, "exfoliation_energy_meV_per_atom": 85, "layer_band_gap_eV": 0.11, "layer_gap_is_direct": false, "layer_least_direct_gap_eV": 0.3, "layer_valence_top_at": "Γ", "layer_conduction_bottom_at": "a point near k = (0.45, 0.5)", "layer_band_gap_hse06_eV": 0.37, "layer_band_gap_with_spin_orbit_eV": 0.0, "layer_ionisation_energy_eV": 5.14, "layer_electron_affinity_eV": 5.03, "layer_magnetic_order": "none", "layer_thickness_between_outermost_nuclei_Å": 3.61, "layer_strain_when_freed_percent": 0.2, "layer_spacing_in_the_crystal_Å": 6.54, "shortest_contact_between_layers_Å": 3.86}, "ground_state": {"method": "r²SCAN+rVV10", "program": "dft", "energy_above_hull_meV_per_atom": 3, "magnetic_order": "none"}, "notes_on_the_results": {"notes": ["Where the edges lie is less sure than the gap, since other valleys may come close.", "In HSE06, by the DFT code, at the same positions and without spin–orbit coupling, the layer's gap is 0.37 eV, indirect by 0.18 eV. The crystal's gap in HSE06 is 0.18 eV.", "In the DFT code's r²SCAN+rVV10, the layer's gap is none, or under 0.05 eV, with spin–orbit coupling and 0.11 eV without. The coupling may have inverted the bands, which wasn't tested.", "The remaining notes are on the crystal's structure and ground state.", "The ground state's bands, in r²SCAN+rVV10, touch or overlap only slightly, and that functional can close a real gap.", "Spin–orbit coupling takes the ground state's density of states at the Fermi level from 0.04 to 0.07 per eV per atom."]}, "run_times": {"this_property": ["r²SCAN+rVV10 single point, 11 runs (6 atoms): from 13 s (126 k-points, spin-polarised, cell with vacuum) to 35 s (1,260 k-points) on 16 vCPUs (AMD EPYC), summing to 4.5 min.", "r²SCAN+rVV10 single point, 3 runs (6 atoms): from 13 s (40 k-points, cell with vacuum) to 18 s (126 k-points, cell with vacuum) on 4 vCPUs (AMD EPYC), summing to 46 s.", "r²SCAN+rVV10 relaxation in a fixed cell, 4 runs (6 atoms, 126 k-points, cell with vacuum): from 10 s (4 steps) to 16 s (5 steps) on 16 vCPUs (AMD EPYC), summing to 54 s.", "r²SCAN+rVV10 single point with band energies, 3 runs (6 atoms, 40 k-points, cell with vacuum): from 8 s to 12 s (both of those: bands at 87 k-points) on 16 vCPUs (AMD EPYC), summing to 30 s.", "r²SCAN+rVV10 single point with band energies, 3 runs (6 atoms, 40 k-points, cell with vacuum): from 17 s (bands at 30 k-points) to 21 s (bands at 38 k-points) on 4 vCPUs (AMD EPYC), summing to 56 s.", "HSE06 single point with band energies, 41 runs (6 atoms, 30 k-points): from 21 s to 33 s (both of those: bands at 10 k-points) on 32 vCPUs (AMD EPYC), summing to 17 min.", "HSE06 single point with band energies, 5 runs (6 atoms, 80 k-points): from 17 s (bands at 9 k-points) to 21 s (bands at 10 k-points) on 16 vCPUs (AMD EPYC), summing to 90 s.", "r²SCAN+rVV10+SOC single point with band energies (6 atoms, 30 k-points, bands at 15 k-points): 14 s on 16 vCPUs (AMD EPYC).", "Together these used 11 vCPU-hours."]}}